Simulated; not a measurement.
{"title": "On amorphous AlF₃, one Al atom takes 3 Br in exchange for the surface's halide", "sort": "ligand exchange", "process": "A model of a step in thermal atomic layer etching. Materials and reagents are varied systematically, so this pair needn't be a known or workable etch.", "surface": "amorphous AlF₃. The reacting atom is one of the top Al atoms, chosen for its low coordination. It starts with 5 F as neighbours, of which 1 F is terminal.", "notation": "Each energy is that of its equation's right side less the left, so it's negative where energy is released. What isn't in square brackets is a gas.", "series": [{"series": "On fluorides and fluorinated surfaces, a metal atom takes 3 Br in exchange for the surface's halide", "what_changes": "the surface", "here": "amorphous AlF₃"}, {"series": "On surfaces of AlF₃, a metal atom takes 3 Br in exchange for the surface's halide", "what_changes": "the face or the site", "here": "amorphous AlF₃"}, {"series": "On amorphous AlF₃, one Al atom takes 3 of an anionic ligand in exchange for the surface's halide", "what_changes": "the ligand", "here": "Br"}, {"series": "On amorphous AlF₃, one Al atom takes one Br after another", "what_changes": "their number", "here": 3}, {"series": "On fluorides and fluorinated surfaces, a metal atom takes as many Br as its valence", "what_changes": "the surface", "here": "amorphous AlF₃"}], "method": {"slab": "The slab is the lowest of 16 melts that were quenched within about 25 ps by the learned potential PET-MAD with D3(BJ). Both its sides were relaxed in r²SCAN+rVV10 before its lowest atoms were held. For this record DFT relaxed all but the 46 held atoms of the slab's 104 (Al₂₆F₇₈), in a periodic cell of 11.80 by 11.80 Å at 90° (1.39 nm²) that is 30 Å high.", "dft": "Plane-wave PAW DFT in our DFT code, with a cutoff of 570 eV (around which the plane waves fade out), the Γ point alone, Gaussian smearing of 0.02 eV and a dipole correction. Each gas is one molecule in a box, at the same cutoff. Structures were converged on r²SCAN+rVV10's own forces, to 0.03 eV/Å unless a doubt says otherwise, by our optimiser, in which a learned potential only chooses the next point. Each energy is then a single point with a search for lower electronic states, magnetic ones included. The values in HSE06-D3(BJ), rev-vdW-DF2, RPBE and ωB97M-V are such single points on r²SCAN+rVV10's structures, and not those methods' own minima or saddles. RPBE has no dispersion term, so can put a state that dispersion binds, as it does a large adsorbed molecule, far too high.", "search": "Each changed surface was searched with the potential PET-MAD-S 1.6, learned from r²SCAN without spin, with D3(BJ) added, in 432 to 576 relaxations from random starts, short hot dynamics, ligands placed anew and hops of anions. Only forms in which every ligand is whole and bonded to the reacting atom, and no other metal atom has moved by over 1.6 Å, were counted. Those counts include a deeper search, from new starts and with more moves of anions, for the surface with 2 Br on its Al atom and 2 F fewer, the surface with 3 Br on its Al atom and 3 F fewer and the surface without its Al atom and 3 F. The vacancy was also searched without the limit on moves, which gained 0.1 eV at most. Molecules' shapes and spins were searched with the learned potential OrbMol-v2. DFT relaxed the lowest one or few of each, and its own lowest is given. A lower form may exist."}, "known_errors": ["This sort missed our check against the temperatures at which chlorosilanes and TiCl₄ begin to etch fluoride powders, which tests only an order. Over 17 cases, the energy of an atom's whole removal from one flat face in r²SCAN+rVV10 put 28 of 38 like pairs (74%) in the measured order, where the mark was 75% and chance gives 50%. Those cases rest on seven slabs, and no other ligand or sort of surface was tested.", "A search with twice the effort and another seed led DFT to a form of one of the changed surfaces over 0.1 eV lower in 11 of 46 repeated cases (by up to 1.33 eV). Those repeats were made without any deeper search. On halides, slabs with 1.5 to 2.1 times the atoms changed 12 cases' energies by 0.076 eV on average (2.1% of their mean size), and by at most 0.22. VASP, on the same structures and where it found the same total moments, changed 26 cases' energies by 0.035 eV on average (1.3% of their mean size), and by at most 0.18. A finer k-mesh changed 24 cases' energies by 0.007 eV on average (0.2% of their mean size), and by at most 0.08.", "With two or more ligands on the atom, one search alone can miss a far lower form. ", "Molecules and crystals passed our check of the changes between like cases, against measured or tabulated enthalpies, which include the vibrations that these energies lack. r²SCAN+rVV10's mean errors, with their shares of the enthalpies' mean size, were 0.17 eV (5%) for 19 sublimations of halides, 0.10 eV (9%) for 13 gaseous dimers and adducts, 0.31 eV (33%) for 9 gas reactions that each exchange two to four F for Cl (half of it from InF₃ alone) and 0.33 eV (35%) for 4 reactions that form gaseous acetylacetonates. In the first two groups its values mostly lie above the enthalpies. On r²SCAN+rVV10's structures the four shares were 4, 8, 50 and 52% in HSE06-D3(BJ); 11, 10, 39 and 46% in rev-vdW-DF2; 43, 42, 41 and 53% in RPBE; 4, 5, 35 and 24% in ωB97M-V.", "Energies are electronic ones, extrapolated to no smearing, with no zero-point, thermal or entropy terms and no spin–orbit coupling. They hold for this slab and coverage, and the slab's size wasn't varied for this case.", "These are differences between minima. No barrier was calculated, nor any decomposition of the ligands, and each gas is the one written molecule, though some would condense or form larger ones."], "doubts": ["An amorphous surface has many unlike sites, and this is one site of one small model."], "values": [{"quantity": "energy to take up the last ligand from its acid", "definition": "[the surface with 2 Br on its Al atom and 2 F fewer] + HBr → [the surface with 3 Br on its Al atom and 3 F fewer] + HF", "eV": {"r²SCAN+rVV10": 1.18, "HSE06-D3(BJ)": 0.94, "rev-vdW-DF2": 1.12, "RPBE": 1.27, "ωB97M-V": 1.11}, "agreement": "The 4 methods with dispersion agree on the sign, and span 0.24 eV, or 20% of r²SCAN+rVV10's value. RPBE, without dispersion, has the same sign as r²SCAN+rVV10."}, {"quantity": "energy for the atom to leave with its ligands", "definition": "[the surface with 3 Br on its Al atom and 3 F fewer] → [the surface without its Al atom and 3 F] + AlBr₃", "eV": {"r²SCAN+rVV10": 2.99, "HSE06-D3(BJ)": 2.83, "rev-vdW-DF2": 2.45, "RPBE": 0.84, "ωB97M-V": 2.95}, "agreement": "The 4 methods with dispersion agree on the sign, and span 0.54 eV, or 18% of r²SCAN+rVV10's value. RPBE, without dispersion, has the same sign as r²SCAN+rVV10."}, {"quantity": "energy for the atom to leave as its plain halide", "definition": "[the starting surface] → [the surface without its Al atom and 3 F] + AlF₃", "eV": {"r²SCAN+rVV10": 4.39, "HSE06-D3(BJ)": 3.93, "rev-vdW-DF2": 3.69, "RPBE": 2.43, "ωB97M-V": 4.2}, "agreement": "The 4 methods with dispersion agree on the sign, and span 0.70 eV, or 16% of r²SCAN+rVV10's value. RPBE, without dispersion, has the same sign as r²SCAN+rVV10."}, {"quantity": "energy of the whole removal from this site", "definition": "[the starting surface] + 3 HBr → [the surface without its Al atom and 3 F] + AlBr₃ + 3 HF", "eV": {"r²SCAN+rVV10": 5.06, "HSE06-D3(BJ)": 4.32, "rev-vdW-DF2": 4.42, "RPBE": 3.02, "ωB97M-V": 4.85}, "agreement": "The 4 methods with dispersion agree on the sign, and span 0.74 eV, or 15% of r²SCAN+rVV10's value. RPBE, without dispersion, has the same sign as r²SCAN+rVV10."}, {"quantity": "dimerisation energy of the product", "definition": "2 AlBr₃ → (AlBr₃)₂", "eV": {"r²SCAN+rVV10": -1.28, "HSE06-D3(BJ)": -1.35, "rev-vdW-DF2": -1.13, "RPBE": -0.78, "ωB97M-V": -1.25}, "agreement": "The 4 methods with dispersion agree on the sign, and span 0.22 eV, or 17% of r²SCAN+rVV10's value. RPBE, without dispersion, has the same sign as r²SCAN+rVV10."}, {"quantity": "energy to take up the last ligand from another reagent", "definition": "[the surface with 2 Br on its Al atom and 2 F fewer] + SiBr₄ → [the surface with 3 Br on its Al atom and 3 F fewer] + SiFBr₃", "eV": {"r²SCAN+rVV10": 0.63, "HSE06-D3(BJ)": 0.54, "rev-vdW-DF2": 0.64, "RPBE": 0.81, "ωB97M-V": 0.57}, "agreement": "The 4 methods with dispersion agree on the sign, and span 0.10 eV, or 16% of r²SCAN+rVV10's value. RPBE, without dispersion, has the same sign as r²SCAN+rVV10."}, {"quantity": "energy of the whole removal from this site by that reagent", "definition": "[the starting surface] + 3 SiBr₄ → [the surface without its Al atom and 3 F] + AlBr₃ + 3 SiFBr₃", "eV": {"r²SCAN+rVV10": 3.41, "HSE06-D3(BJ)": 3.11, "rev-vdW-DF2": 2.98, "RPBE": 1.65, "ωB97M-V": 3.25}, "agreement": "The 4 methods with dispersion agree on the sign, and span 0.43 eV, or 13% of r²SCAN+rVV10's value. RPBE, without dispersion, has the same sign as r²SCAN+rVV10."}], "notes": ["In the search for the surface with 3 Br on its Al atom and 3 F fewer, the learned potential met a form 0.85 eV below its own lowest, in which a ligand was no longer bonded to the reacting atom, and which DFT didn't calculate. That form was passed over, so the state may be metastable."], "states": {"about": "All of these are r²SCAN+rVV10's, unless a key names another method. An atom's number is its place in the cell, and a bonded neighbour is any atom within about 1.3 times the sum of the covalent radii. A slab's gap and edges are those of the whole thin slab at its k-points, surface states and underside included, so they aren't the material's own. Where a molecule has no bound empty level, its LUMO is a state of its box. The dipole is the whole cell's, and is positive where its positive end is on top. Numbers differ from state to state. Positions are those of the reacting atom, its ligands and their bonded neighbours, or of the atoms around a vacancy, with the vacuum along +z.", "each": [{"state": "the starting surface", "formula": "Al₂₆F₇₈", "bonded_neighbours_Å": {"Al17": "F99 1.64, F79 1.80, F37 1.80, F102 1.83, F95 1.86"}, "bonds_that_tie_it_to_the_surface_Å": {"Al17": [1.8, 1.8, 1.83, 1.86]}, "bader_charges_e": {"Al17": 2.64}, "gap_eV": {"r²SCAN+rVV10": 6.56, "HSE06-D3(BJ)": 7.94}, "band_edges_from_the_vacuum_eV": {"r²SCAN+rVV10": {"highest_filled": -9.36, "lowest_empty": -2.8}, "HSE06-D3(BJ)": {"highest_filled": -10.57, "lowest_empty": -2.63}}, "dipole_e_Å": 0.62, "positions_Å": "Al17 8.90 16.93 15.01; F37 7.12 16.92 14.73; F79 10.69 17.07 14.83; F95 8.91 18.77 14.82; F99 8.87 16.38 16.55; F102 8.98 15.66 13.69"}, {"state": "the surface with 2 Br on its Al atom and 2 F fewer", "formula": "Al₂₆Br₂F₇₆", "other_starts_relaxed_by_dft_lie_higher_by_eV": [0.36], "bonded_neighbours_Å": {"Al17": "F37 1.81, F79 1.82, F100 1.82, Br104 2.23, Br103 2.54"}, "bonds_that_tie_it_to_the_surface_Å": {"Al17": [1.81, 1.82, 1.82]}, "ligands'_bonds_to_metal_atoms_Å": ["Br: Br103–Al14 2.49, Br103–Al17 2.54", "Br: Br104–Al17 2.23"], "rise_from_its_starting_place_Å": 0.1, "bader_charges_e": {"Al17": 2.55, "Br103": -0.76, "Br104": -0.78, "sum over the ligands": -1.54}, "gap_eV": {"r²SCAN+rVV10": 5.21, "HSE06-D3(BJ)": 5.97}, "dipole_e_Å": 0.71}, {"state": "the surface with 3 Br on its Al atom and 3 F fewer", "formula": "Al₂₆Br₃F₇₅", "other_starts_relaxed_by_dft_lie_higher_by_eV": [0.16, 0.38, 0.44], "bonded_neighbours_Å": {"Al17": "F37 1.84, F79 1.84, Br103 2.24, Br104 2.46, Br102 2.47"}, "bonds_that_tie_it_to_the_surface_Å": {"Al17": [1.84, 1.84]}, "ligands'_bonds_to_metal_atoms_Å": ["Br: Br102–Al17 2.47, Br102–Al24 2.46", "Br: Br103–Al17 2.24", "Br: Br104–Al14 2.48, Br104–Al17 2.46"], "rise_from_its_starting_place_Å": 0.52, "bader_charges_e": {"Al17": 2.5, "Br102": -0.76, "Br103": -0.78, "Br104": -0.76, "sum over the ligands": -2.3}, "gap_eV": {"r²SCAN+rVV10": 5.11, "HSE06-D3(BJ)": 5.83}, "band_edges_from_the_vacuum_eV": {"r²SCAN+rVV10": {"highest_filled": -7.88, "lowest_empty": -2.77}, "HSE06-D3(BJ)": {"highest_filled": -8.43, "lowest_empty": -2.6}}, "dipole_e_Å": 0.66, "positions_Å": "Al14 8.85 19.82 13.21; Al17 8.78 17.11 15.54; Al24 10.08 14.55 12.53; F37 6.99 17.38 15.22; F79 10.51 17.10 14.90; Br102 8.23 15.30 13.96; Br103 8.92 16.27 17.60; Br104 9.05 19.55 15.66"}, {"state": "HBr", "formula": "HBr", "bonded_neighbours_Å": {"H1": "Br2 1.42"}, "bader_charges_e": {"H1": 0.13, "Br2": -0.13}}, {"state": "HF", "formula": "HF", "bonded_neighbours_Å": {"H1": "F2 0.92"}, "bader_charges_e": {"H1": 0.72, "F2": -0.72}}, {"state": "the surface without its Al atom and 3 F", "formula": "Al₂₅F₇₅", "other_starts_relaxed_by_dft_lie_higher_by_eV": [0.28, 0.29, 0.43, 0.45, 0.72], "bonded_neighbours_Å": {"F36": "Al21 1.72, Al14 1.96", "F92": "Al14 1.66", "Al10": "F100 1.73, F44 1.73, F66 1.75, F70 1.76, F59 1.83", "Al14": "F92 1.66, F35 1.85, F45 1.86, F66 1.86, F89 1.87, F36 1.96", "Al21": "F26 1.71, F36 1.72, F37 1.75, F42 1.80, F75 1.82", "Al23": "F76 1.71, F97 1.73, F59 1.74, F96 1.76, F34 1.80", "F96": "Al23 1.76, Al16 1.88", "Al16": "F30 1.63, F87 1.76, F88 1.80, F81 1.87, F96 1.88"}, "gap_eV": {"r²SCAN+rVV10": 6.15, "HSE06-D3(BJ)": 7.52}, "dipole_e_Å": 0.1, "positions_Å": "Al10 11.56 5.80 13.32; Al14 8.76 7.96 13.40; Al16 12.35 1.02 14.53; Al21 5.82 6.28 13.56; Al23 10.15 2.70 12.50; F36 7.53 6.43 13.46; F92 8.89 7.92 15.05; F96 10.89 2.07 13.97"}, {"state": "AlBr₃", "formula": "AlBr₃", "bonded_neighbours_Å": {"Al1": "Br4 2.22, Br3 2.22, Br2 2.22"}, "bader_charges_e": {"Al1": 2.34, "Br2": -0.78, "Br3": -0.78, "Br4": -0.78}, "homo_lumo_gap_eV": {"r²SCAN+rVV10": 5.58, "HSE06-D3(BJ)": 6.14}, "positions_Å": "Al1 8.40 7.67 7.59; Br2 6.44 6.99 6.78; Br3 9.19 6.76 9.46; Br4 9.55 9.24 6.53"}, {"state": "AlF₃", "formula": "AlF₃", "bonded_neighbours_Å": {"Al1": "F4 1.63, F3 1.63, F2 1.63"}, "bader_charges_e": {"Al1": 2.6, "F4": -0.87}}, {"state": "(AlBr₃)₂", "formula": "Al₂Br₆", "bonded_neighbours_Å": {"Al1": "Br4 2.23, Br3 2.23, Br7 2.43, Br2 2.43", "Al5": "Br6 2.23, Br8 2.23, Br2 2.43, Br7 2.43"}, "bader_charges_e": {"Al1": 2.37, "Al5": 2.37, "Br8": -0.78}}, {"state": "SiBr₄", "formula": "SiBr₄", "bonded_neighbours_Å": {"Si1": "Br4 2.19, Br3 2.19, Br5 2.19, Br2 2.19"}, "bader_charges_e": {"Si1": 2.72, "Br5": -0.68}}, {"state": "SiFBr₃", "formula": "SiBr₃F", "bonded_neighbours_Å": {"Si1": "F2 1.58, Br3 2.18, Br4 2.18, Br5 2.18"}, "bader_charges_e": {"Si1": 2.94, "F2": -0.86, "Br5": -0.69}}]}, "run_times": ["r²SCAN+rVV10 relaxation in our DFT code, with the learned potential PET-MAD choosing the steps, 18 runs (100 to 104 atoms): 39 to 80 s each on 16 vCPUs (AMD EPYC, Intel Xeon).", "r²SCAN+rVV10 single point in our DFT code, with a search for lower electronic states, 18 runs (100 to 104 atoms): 46 to 218 s each on 16 vCPUs (AMD EPYC, Intel Xeon).", "search for low forms with the learned potential PET-MAD and D3(BJ), 7 runs (100 to 104 atoms): 925 to 2,904 s each on 16 vCPUs (AMD EPYC, Intel Xeon).", "search for low forms with the learned potential PET-MAD and D3(BJ), 4 runs (100 to 104 atoms): 1,318 to 2,254 s each on 32 vCPUs (AMD EPYC).", "rev-vdW-DF2 single point in our DFT code, with a search for lower electronic states, 5 runs (100 to 104 atoms): 31 to 112 s each on 16 vCPUs (AMD EPYC, Intel Xeon).", "RPBE single point in our DFT code, with a search for lower electronic states, 5 runs (100 to 104 atoms): 21 to 107 s each on 16 vCPUs (AMD EPYC, Intel Xeon).", "HSE06-D3(BJ) single point in our DFT code, with a search for lower electronic states, 2 runs (100 to 104 atoms): 11 s each on one H200.", "ωB97M-V single point in our DFT code, with a search for lower electronic states, 2 runs (100 to 104 atoms): 31 to 33 s each on one H200.", "HSE06-D3(BJ) single point in our DFT code, with a search for lower electronic states, 3 runs (100 to 104 atoms): 14 to 17 s each on one H100.", "ωB97M-V single point in our DFT code, with a search for lower electronic states, 3 runs (100 to 104 atoms): 26 to 36 s each on one H100.", "search for a molecule's low forms with the learned potential OrbMol-v2, 7 runs (2 to 7 atoms): 9 to 25 s each on 8 vCPUs (AMD EPYC, Intel Xeon).", "r²SCAN+rVV10 relaxation of a molecule in our DFT code, with the learned potential OrbMol-v2 choosing the steps, 7 runs (2 to 8 atoms): 12 to 18 s each on 16 vCPUs (AMD EPYC).", "r²SCAN+rVV10 single point of a molecule in our DFT code, with a search for lower electronic states, 6 runs (2 to 5 atoms): 29 to 37 s each on 8 vCPUs (AMD EPYC).", "rev-vdW-DF2 single point of a molecule in our DFT code, with a search for lower electronic states, 6 runs (2 to 5 atoms): 18 to 25 s each on 8 vCPUs (AMD EPYC).", "RPBE single point of a molecule in our DFT code, with a search for lower electronic states, 6 runs (2 to 5 atoms): 9 to 13 s each on 8 vCPUs (AMD EPYC).", "HSE06-D3(BJ) single point of a molecule in our DFT code, with a search for lower electronic states, 3 runs (2 to 4 atoms): 19 to 21 s each on 8 vCPUs (AMD EPYC).", "ωB97M-V single point of a molecule in our DFT code, with a search for lower electronic states, 3 runs (2 to 4 atoms): 59 to 66 s each on 8 vCPUs (AMD EPYC).", "HSE06-D3(BJ) single point of a molecule in our DFT code, with a search for lower electronic states (4 atoms): 9 s on one H100.", "ωB97M-V single point of a molecule in our DFT code, with a search for lower electronic states, 3 runs (4 to 8 atoms): 15 to 20 s each on one H200.", "r²SCAN+rVV10 single point of a molecule in our DFT code, with a search for lower electronic states (8 atoms): 24 s on 16 vCPUs (AMD EPYC).", "rev-vdW-DF2 single point of a molecule in our DFT code, with a search for lower electronic states (8 atoms): 16 s on 16 vCPUs (AMD EPYC).", "RPBE single point of a molecule in our DFT code, with a search for lower electronic states (8 atoms): 9 s on 16 vCPUs (AMD EPYC).", "HSE06-D3(BJ) single point of a molecule in our DFT code, with a search for lower electronic states, 3 runs (5 to 8 atoms): 11 to 13 s each on one H200.", "ωB97M-V single point of a molecule in our DFT code, with a search for lower electronic states (5 atoms): 17 s on one H100."]}